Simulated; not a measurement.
{"material": "Ca₂In on Ge(110)", "family": "metallic compounds on silicon and germanium", "design": {"semiconductor": "Ge", "face": "(110)", "contact": "Ca2In"}, "name": "Ca₂In on Ge(110)", "semiconductor": "Ge", "semiconductor_face": "(110)", "contact": "Ca2In", "contact_structure": "relaxed from COD 7222694", "contact_space_group": "Pnma", "spin": "none, so any magnetic order is left out", "terminating_element": null, "segregated_element": null, "method": "Periodic cells of alternating semiconductor and contact, each with two interfaces and its own orientation of the contact, which takes the strain. The learned potential PET-MAD chose each cell's endings and arrangement. Our DFT code then relaxed all but the semiconductor's middle in r²SCAN (PAW, 480 eV). A barrier joins r²SCAN's Fermi level to the bulk's HSE06 band edges through the electrostatic potential in that middle, with spin–orbit coupling in the valence edge. It and the interface energy are means of the cell's two interfaces. The interface energy is against the bulk semiconductor and the strained contact, whose strain energy is the learned potential's, at the chemical potentials given, and against the pure element for any added atoms. A relaxation has settled once its forces are under 0.12 eV/Å and the next step promises under 0.03 eV, or once they are under 0.35 eV/Å and two steps have gained under 0.03 eV.", "check_against_measurements": {"summary": "This method failed its comparison with measurements on such contacts. Against published barriers of 12 compound contacts on Si and Ge, half of them sputtered nitrides and most with one reading, it was 0.30 eV off (root mean square). The difference between two contacts was 0.36 eV off, which is worse than the 0.26 eV of predicting none, and had the right sign in only 7 of 18 pairs that differ by 0.2 eV or more. Three of the nitrides, including the worst miss, had an amorphous layer at the interface, which the calculation lacks, but it fails without them too. SiGe and interface energies are unchecked. So these values are this method's, and aren't known to be a real contact's.", "properties": {}}, "known_limit": "In the comparison with measurements, six of the seven contacts on Ge whose electron barriers were calculated under 0.35 eV measure 0.49 to 0.60 eV. So a low calculated electron barrier on Ge, or a high one for holes, is probably not a real contact's.", "notes": ["every interface is clean and at 0 K; the search lets the outer 3 to 4 Å of each crystal mix, which for a reactive metal can take up most or all of the contact, as that may be only 11 Å thick", "the search is short and can miss the lowest arrangement, and the barriers have no image lowering or band bending", "the k-mesh is shifted to leave out the zone's centre, so states at a band's very edge aren't sampled; a negative barrier means that the Fermi level lies in the band, and its size is rough", "VASP supplied the band edges' small steps from the k-mesh to the true extrema, and the spin–orbit shift"], "caution": "Some of these results are doubtful; see the notes after them.", "electron_barrier_eV": 0.49, "hole_barrier_eV": 0.16, "hse06_band_gap_eV": 0.65, "interface_energy_J_per_m2": -0.2, "values_are": "means over the cells", "cells_without_a_result": 0, "barrier_standard_error_eV": 0.1, "barrier_standard_error_is": "from these cells' scatter", "chemical_potentials_against_the_elements_eV": {"Ge": 0.0, "Ca": -0.35, "In": -0.7}, "cells": [{"contact_face": "(101)", "contact_strains_percent": [5.7, -1.9], "area_angstrom2": 68.3, "formula": "Ca18Ge80In8", "electron_barrier_eV": 0.39, "hole_barrier_eV": 0.26, "interface_energy_J_per_m2": -0.29, "k_mesh": [6, 2, 1], "largest_force_eV_per_angstrom": 0.064, "relaxation_settled": true, "thickest_mixed_layer_angstrom": 1.1, "contact_atoms": 26, "contact_atoms_over_3.6_angstrom_from_the_semiconductors": 12, "structure_from_the_learned_potential": {"lattice_angstrom": [[0.0, 5.676, 0.0], [-12.04, 0.0, 0.0], [5.061, -2.841, 38.111]], "species": ["In", "Ca", "Ca", "Ca", "Ca", "Ge", "In", "Ca", "Ge", "Ge", "Ge", "Ge", "Ge", "Ge", "Ge", "Ge", "Ge", "Ge", "Ge", "Ge", "Ge", "Ge", "Ge", "Ge", "Ge", "Ge", "Ge", "Ge", "Ge", "Ge", "Ge", "Ge", "Ge", "Ge", "Ge", "Ge", "Ge", "Ge", "Ge", "Ge", "Ge", "Ge", "Ge", "Ge", "Ge", "Ge", "Ge", "Ge", "Ge", "Ge", "Ge", "Ge", "Ge", "Ge", "Ge", "Ge", "Ge", "Ge", "Ge", "Ge", "Ge", "Ge", "Ge", "Ge", "Ge", "Ge", "Ge", "Ge", "Ge", "Ge", "Ge", "Ge", "Ge", "Ge", "Ge", "Ge", "Ge", "Ge", "Ge", "Ge", "Ge", "Ge", "Ge", "Ge", "Ge", "Ge", "Ca", "In", "Ge", "Ca", "Ca", "Ca", "Ca", "In", "In", "Ca", "Ca", "Ca", "In", "Ca", "Ca", "In", "Ca", "Ca", "Ca", "In"], "cartesian_positions_angstrom": [[-3.173, 6.014, -16.327], [-8.155, 2.372, -14.784], [-11.786, 3.384, -14.798], [-5.772, 5.722, -14.255], [-3.726, 3.04, -14.695], [-8.6, 5.148, -14.329], [-10.908, 0.62, -13.856], [-1.96, 0.261, -13.26], [-5.973, 2.617, -12.345], [-8.035, 4.09, -12.131], [-1.949, 2.961, -12.207], [-10.084, 2.641, -12.046], [-4.109, 4.332, -12.083], [-11.862, 4.348, -11.922], [-6.041, 1.432, -10.148], [-8.013, 5.598, -10.112], [-2.005, 1.508, -10.117], [-4.029, 0.025, -10.052], [-10.008, 1.371, -9.972], [-12.046, 0.039, -9.924], [-6.022, 2.809, -8.075], [-7.997, 4.262, -8.042], [-10.003, 2.846, -8.014], [-4.026, 4.271, -8.04], [-2.028, 2.84, -8.04], [-0.008, 4.229, -7.991], [-2.007, 1.419, -6.02], [-10.033, 1.419, -6.02], [-6.02, 1.419, -6.02], [0.0, 0.0, -6.02], [-8.027, 0.0, -6.02], [-4.013, 0.0, -6.02], [0.0, 4.257, -4.013], [-8.027, 4.257, -4.013], [-4.013, 4.257, -4.013], [-10.033, 2.838, -4.013], [-6.02, 2.838, -4.013], [-2.007, 2.838, -4.013], [-10.033, 1.419, -2.007], [-6.02, 1.419, -2.007], [-2.007, 1.419, -2.007], [-8.027, 0.0, -2.007], [-4.013, 0.0, -2.007], [0.0, 0.0, -2.007], [-8.027, 4.257, 0.0], [-4.013, 4.257, 0.0], [0.0, 4.257, 0.0], [-6.02, 2.838, 0.0], [-2.007, 2.838, 0.0], [-10.033, 2.838, 0.0], [-6.02, 1.419, 2.007], [-2.007, 1.419, 2.007], [-10.033, 1.419, 2.007], [-4.013, 0.0, 2.007], [0.0, 0.0, 2.007], [-8.027, 0.0, 2.007], [-4.013, 4.257, 4.013], [0.0, 4.257, 4.013], [-8.027, 4.257, 4.013], [-2.007, 2.838, 4.013], [-10.033, 2.838, 4.013], [-6.02, 2.838, 4.013], [-2.007, 1.419, 6.02], [-10.033, 1.419, 6.02], [-6.02, 1.419, 6.02], [0.0, 0.0, 6.02], [-8.027, 0.0, 6.02], [-4.013, 0.0, 6.02], [-8.017, 4.229, 7.993], [-3.999, 4.27, 8.041], [-5.998, 2.84, 8.04], [-10.063, 2.845, 8.014], [-0.028, 4.262, 8.042], [-2.004, 2.808, 8.075], [-8.02, 0.038, 9.928], [-10.058, 1.369, 9.972], [-3.995, 0.024, 10.053], [-6.02, 1.505, 10.116], [-0.011, 5.594, 10.112], [-1.983, 1.427, 10.146], [-8.203, 4.341, 11.922], [-3.916, 4.324, 12.077], [-9.981, 2.638, 12.046], [-6.076, 2.961, 12.202], [-12.029, 4.086, 12.128], [-2.051, 2.618, 12.34], [-6.064, 0.26, 13.252], [-9.155, 0.621, 13.855], [-11.455, 5.136, 14.328], [-2.248, 5.715, 14.246], [-4.294, 3.035, 14.689], [-8.283, 3.382, 14.805], [-11.91, 2.362, 14.786], [-4.84, 6.005, 16.313], [-2.297, 2.267, 17.116], [-11.607, 5.203, 17.216], [-5.672, 3.089, 17.947], [-7.868, 6.057, 17.062], [-9.193, 3.075, 18.166], [-2.857, 5.185, 18.658], [-0.102, 2.355, 19.447], [-5.799, 5.92, 19.944], [-7.121, 3.222, 21.052], [-9.32, 5.932, 20.162], [-3.39, 2.366, 20.898], [-0.668, 5.113, 20.994]]}, "structure_relaxed_in_r2scan": {"lattice_angstrom": [[0.0, 5.676, 0.0], [-12.04, 0.0, 0.0], [5.025, -2.832, 38.071]], "species": ["In", "Ca", "Ca", "Ca", "Ca", "Ge", "In", "Ca", "Ge", "Ge", "Ge", "Ge", "Ge", "Ge", "Ge", "Ge", "Ge", "Ge", "Ge", "Ge", "Ge", "Ge", "Ge", "Ge", "Ge", "Ge", "Ge", "Ge", "Ge", "Ge", "Ge", "Ge", "Ge", "Ge", "Ge", "Ge", "Ge", "Ge", "Ge", "Ge", "Ge", "Ge", "Ge", "Ge", "Ge", "Ge", "Ge", "Ge", "Ge", "Ge", "Ge", "Ge", "Ge", "Ge", "Ge", "Ge", "Ge", "Ge", "Ge", "Ge", "Ge", "Ge", "Ge", "Ge", "Ge", "Ge", "Ge", "Ge", "Ge", "Ge", "Ge", "Ge", "Ge", "Ge", "Ge", "Ge", "Ge", "Ge", "Ge", "Ge", "Ge", "Ge", "Ge", "Ge", "Ge", "Ge", "Ca", "In", "Ge", "Ca", "Ca", "Ca", "Ca", "In", "In", "Ca", "Ca", "Ca", "In", "Ca", "Ca", "In", "Ca", "Ca", "Ca", "In"], "cartesian_positions_angstrom": [[-3.077, 6.034, -16.285], [-8.132, 2.378, -14.715], [-11.816, 3.342, -14.787], [-5.772, 5.694, -14.324], [-3.744, 3.029, -14.688], [-8.618, 5.156, -14.319], [-10.916, 0.59, -13.811], [-1.95, 0.262, -13.265], [-5.96, 2.618, -12.312], [-8.043, 4.115, -12.107], [-1.954, 2.965, -12.181], [-10.082, 2.637, -12.046], [-4.114, 4.334, -12.078], [-11.862, 4.336, -11.904], [-6.038, 1.437, -10.122], [-8.011, 5.608, -10.091], [-2.008, 1.51, -10.096], [-4.03, 0.027, -10.051], [-10.012, 1.374, -9.97], [-12.046, 0.044, -9.924], [-6.024, 2.818, -8.062], [-8.005, 4.259, -8.035], [-10.008, 2.846, -8.014], [-4.024, 4.272, -8.037], [-2.029, 2.844, -8.026], [-0.011, 4.231, -7.99], [-2.007, 1.419, -6.02], [-10.033, 1.419, -6.02], [-6.02, 1.419, -6.02], [0.0, 0.0, -6.02], [-8.027, 0.0, -6.02], [-4.013, 0.0, -6.02], [0.0, 4.257, -4.013], [-8.027, 4.257, -4.013], [-4.013, 4.257, -4.013], [-10.033, 2.838, -4.013], [-6.02, 2.838, -4.013], [-2.007, 2.838, -4.013], [-10.033, 1.419, -2.007], [-6.02, 1.419, -2.007], [-2.007, 1.419, -2.007], [-8.027, 0.0, -2.007], [-4.013, 0.0, -2.007], [0.0, 0.0, -2.007], [-8.027, 4.257, 0.0], [-4.013, 4.257, 0.0], [0.0, 4.257, 0.0], [-6.02, 2.838, 0.0], [-2.007, 2.838, 0.0], [-10.033, 2.838, 0.0], [-6.02, 1.419, 2.007], [-2.007, 1.419, 2.007], [-10.033, 1.419, 2.007], [-4.013, 0.0, 2.007], [0.0, 0.0, 2.007], [-8.027, 0.0, 2.007], [-4.013, 4.257, 4.013], [0.0, 4.257, 4.013], [-8.027, 4.257, 4.013], [-2.007, 2.838, 4.013], [-10.033, 2.838, 4.013], [-6.02, 2.838, 4.013], [-2.007, 1.419, 6.02], [-10.033, 1.419, 6.02], [-6.02, 1.419, 6.02], [0.0, 0.0, 6.02], [-8.027, 0.0, 6.02], [-4.013, 0.0, 6.02], [-8.012, 4.233, 7.994], [-4.0, 4.273, 8.039], [-5.996, 2.843, 8.028], [-10.055, 2.845, 8.016], [-0.018, 4.26, 8.037], [-1.999, 2.818, 8.065], [-8.015, 0.045, 9.93], [-10.048, 1.377, 9.978], [-3.991, 0.028, 10.054], [-6.014, 1.513, 10.102], [-0.009, 5.609, 10.096], [-1.982, 1.438, 10.127], [-8.195, 4.342, 11.915], [-3.906, 4.337, 12.084], [-9.974, 2.64, 12.055], [-6.064, 2.968, 12.189], [-12.013, 4.118, 12.115], [-2.057, 2.623, 12.317], [-6.063, 0.266, 13.276], [-9.137, 0.593, 13.826], [-11.435, 5.159, 14.328], [-2.24, 5.698, 14.324], [-4.268, 3.033, 14.697], [-8.242, 3.348, 14.803], [-11.924, 2.381, 14.721], [-4.921, 6.036, 16.293], [-2.221, 2.27, 17.092], [-11.65, 5.202, 17.193], [-5.667, 3.083, 17.925], [-7.899, 6.064, 17.06], [-9.202, 3.084, 18.202], [-2.868, 5.196, 18.611], [-0.102, 2.36, 19.47], [-5.801, 5.92, 19.896], [-7.105, 3.227, 21.032], [-9.337, 5.926, 20.164], [-3.353, 2.364, 20.889], [-0.755, 5.109, 20.993]]}}, {"contact_face": "(010)", "contact_strains_percent": [-0.9, -3.9], "area_angstrom2": 68.3, "formula": "Ca24Ge81In10", "electron_barrier_eV": 0.59, "hole_barrier_eV": 0.06, "interface_energy_J_per_m2": -0.11, "k_mesh": [4, 4, 1], "largest_force_eV_per_angstrom": 0.054, "relaxation_settled": true, "thickest_mixed_layer_angstrom": 2.4, "contact_atoms": 34, "contact_atoms_over_3.6_angstrom_from_the_semiconductors": 17, "structure_from_the_learned_potential": {"lattice_angstrom": [[4.013, 5.676, 0.0], [-8.027, 5.676, 0.0], [-3.599, 0.752, 42.751]], "species": ["Ca", "Ca", "Ca", "In", "In", "Ca", "Ge", "Ca", "In", "Ca", "Ca", "Ca", "Ge", "Ge", "Ge", "Ge", "Ge", "Ge", "Ge", "Ge", "Ge", "Ge", "Ge", "Ge", "Ge", "Ge", "Ge", "Ge", "Ge", "Ge", "Ge", "Ge", "Ge", "Ge", "Ge", "Ge", "Ge", "Ge", "Ge", "Ge", "Ge", "Ge", "Ge", "Ge", "Ge", "Ge", "Ge", "Ge", "Ge", "Ge", "Ge", "Ge", "Ge", "Ge", "Ge", "Ge", "Ge", "Ge", "Ge", "Ge", "Ge", "Ge", "Ge", "Ge", "Ge", "Ge", "Ge", "Ge", "Ge", "Ge", "Ge", "Ge", "Ge", "Ge", "Ge", "Ge", "Ge", "Ge", "Ge", "Ge", "Ge", "Ge", "Ge", "Ge", "Ge", "Ge", "Ge", "Ge", "Ge", "Ge", "Ca", "Ge", "Ca", "Ca", "Ca", "In", "Ge", "In", "Ca", "In", "Ca", "Ca", "Ca", "Ca", "In", "In", "Ca", "Ca", "Ca", "In", "Ca", "In", "Ca", "Ca", "Ca"], "cartesian_positions_angstrom": [[-1.764, 4.081, -17.181], [-2.743, 7.868, -17.026], [-0.25, 0.409, -17.149], [0.382, 6.478, -16.808], [-4.852, 5.405, -17.069], [-6.12, 8.865, -16.656], [-3.713, 9.704, -14.92], [-4.246, 3.107, -14.665], [-0.584, 2.741, -14.582], [-1.993, 5.811, -13.804], [-5.948, 6.178, -13.95], [1.931, 5.624, -13.816], [-3.943, 9.655, -12.278], [-1.884, 8.309, -12.122], [1.873, 2.784, -12.152], [-2.033, 2.834, -12.156], [-4.068, 4.402, -12.086], [-0.046, 4.372, -12.015], [-3.996, 11.288, -10.245], [-6.043, 7.112, -10.074], [2.022, 7.074, -10.11], [-4.002, 5.708, -10.014], [-1.981, 7.128, -9.975], [-0.011, 5.683, -9.952], [-4.031, 9.974, -8.103], [-6.014, 8.498, -8.038], [-1.991, 2.815, -8.063], [-4.005, 4.255, -8.027], [-2.024, 8.548, -8.0], [0.014, 4.236, -7.992], [-2.007, 7.095, -6.02], [-6.02, 7.095, -6.02], [2.007, 7.095, -6.02], [-4.013, 5.676, -6.02], [-8.027, 5.676, -6.02], [0.0, 5.676, -6.02], [-4.013, 4.257, -4.013], [-4.013, 9.932, -4.013], [0.0, 4.257, -4.013], [-2.007, 8.514, -4.013], [-6.02, 8.514, -4.013], [-2.007, 2.838, -4.013], [-2.007, 7.095, -2.007], [-6.02, 7.095, -2.007], [2.007, 7.095, -2.007], [-4.013, 5.676, -2.007], [-8.027, 5.676, -2.007], [0.0, 5.676, -2.007], [-4.013, 4.257, 0.0], [-4.013, 9.932, 0.0], [0.0, 4.257, 0.0], [-2.007, 8.514, 0.0], [-6.02, 8.514, 0.0], [-2.007, 2.838, 0.0], [-2.007, 7.095, 2.007], [-6.02, 7.095, 2.007], [2.007, 7.095, 2.007], [-4.013, 5.676, 2.007], [-8.027, 5.676, 2.007], [0.0, 5.676, 2.007], [-4.013, 4.257, 4.013], [-4.013, 9.932, 4.013], [0.0, 4.257, 4.013], [-2.007, 8.514, 4.013], [-6.02, 8.514, 4.013], [-2.007, 2.838, 4.013], [-2.007, 7.095, 6.02], [-6.02, 7.095, 6.02], [2.007, 7.095, 6.02], [-4.013, 5.676, 6.02], [-8.027, 5.676, 6.02], [0.0, 5.676, 6.02], [-2.021, 2.861, 7.999], [-3.999, 9.918, 8.013], [2.013, 2.844, 8.014], [-4.021, 4.267, 8.05], [-0.008, 4.276, 8.059], [-2.002, 8.484, 8.074], [1.993, 7.069, 9.949], [-0.001, 0.023, 9.974], [-5.984, 7.075, 9.991], [-0.033, 5.666, 10.118], [-3.996, 5.597, 10.132], [-2.051, 7.134, 10.168], [-1.856, 2.736, 11.979], [-4.203, 10.151, 12.073], [-5.986, 8.351, 12.055], [0.055, 4.264, 12.173], [-2.185, 8.689, 12.182], [-3.931, 4.286, 12.266], [-0.172, 7.013, 13.464], [-1.305, 1.024, 13.934], [-5.961, 5.785, 13.907], [1.924, 3.895, 14.569], [-1.992, 4.157, 14.73], [-2.93, 7.941, 14.838], [0.237, 1.661, 15.736], [-4.452, 3.838, 16.979], [1.698, 6.98, 17.147], [0.326, 4.031, 17.434], [-1.984, 6.58, 17.434], [-3.745, 10.158, 17.17], [-5.553, 7.029, 17.557], [-5.768, 4.212, 20.041], [-0.245, 1.0, 19.898], [-3.526, 7.113, 20.262], [2.111, 3.817, 20.163], [0.024, 6.7, 20.578], [-2.072, 3.899, 19.8], [-4.415, 3.346, 22.876], [-3.819, 9.453, 23.284], [0.683, 4.468, 23.046], [-1.43, 1.855, 22.919], [-5.998, 6.783, 22.448], [-2.39, 5.907, 23.062]]}, "structure_relaxed_in_r2scan": {"lattice_angstrom": [[4.013, 5.676, 0.0], [-8.027, 5.676, 0.0], [-3.583, 0.761, 42.717]], "species": ["Ca", "Ca", "Ca", "In", "In", "Ca", "Ge", "Ca", "In", "Ca", "Ca", "Ca", "Ge", "Ge", "Ge", "Ge", "Ge", "Ge", "Ge", "Ge", "Ge", "Ge", "Ge", "Ge", "Ge", "Ge", "Ge", "Ge", "Ge", "Ge", "Ge", "Ge", "Ge", "Ge", "Ge", "Ge", "Ge", "Ge", "Ge", "Ge", "Ge", "Ge", "Ge", "Ge", "Ge", "Ge", "Ge", "Ge", "Ge", "Ge", "Ge", "Ge", "Ge", "Ge", "Ge", "Ge", "Ge", "Ge", "Ge", "Ge", "Ge", "Ge", "Ge", "Ge", "Ge", "Ge", "Ge", "Ge", "Ge", "Ge", "Ge", "Ge", "Ge", "Ge", "Ge", "Ge", "Ge", "Ge", "Ge", "Ge", "Ge", "Ge", "Ge", "Ge", "Ge", "Ge", "Ge", "Ge", "Ge", "Ge", "Ca", "Ge", "Ca", "Ca", "Ca", "In", "Ge", "In", "Ca", "In", "Ca", "Ca", "Ca", "Ca", "In", "In", "Ca", "Ca", "Ca", "In", "Ca", "In", "Ca", "Ca", "Ca"], "cartesian_positions_angstrom": [[-1.756, 4.08, -17.177], [-2.752, 7.884, -16.969], [-0.273, 0.41, -17.138], [0.366, 6.49, -16.776], [-4.837, 5.436, -17.047], [-6.132, 8.858, -16.654], [-3.726, 9.713, -14.869], [-4.259, 3.116, -14.628], [-0.567, 2.709, -14.534], [-1.986, 5.787, -13.785], [-5.89, 6.194, -13.96], [1.936, 5.617, -13.772], [-3.952, 9.638, -12.237], [-1.883, 8.3, -12.112], [1.84, 2.794, -12.134], [-2.039, 2.839, -12.138], [-4.08, 4.405, -12.064], [-0.054, 4.386, -11.991], [-3.999, 11.298, -10.224], [-6.04, 7.108, -10.064], [2.016, 7.073, -10.084], [-4.003, 5.709, -9.993], [-1.984, 7.124, -9.962], [-0.014, 5.69, -9.929], [-4.03, 9.956, -8.094], [-6.021, 8.496, -8.033], [-1.996, 2.826, -8.048], [-4.011, 4.254, -8.018], [-2.021, 8.544, -7.995], [0.012, 4.235, -7.986], [-2.007, 7.095, -6.02], [-6.02, 7.095, -6.02], [2.007, 7.095, -6.02], [-4.013, 5.676, -6.02], [-8.027, 5.676, -6.02], [0.0, 5.676, -6.02], [-4.013, 4.257, -4.013], [-4.013, 9.932, -4.013], [0.0, 4.257, -4.013], [-2.007, 8.514, -4.013], [-6.02, 8.514, -4.013], [-2.007, 2.838, -4.013], [-2.007, 7.095, -2.007], [-6.02, 7.095, -2.007], [2.007, 7.095, -2.007], [-4.013, 5.676, -2.007], [-8.027, 5.676, -2.007], [0.0, 5.676, -2.007], [-4.013, 4.257, 0.0], [-4.013, 9.932, 0.0], [0.0, 4.257, 0.0], [-2.007, 8.514, 0.0], [-6.02, 8.514, 0.0], [-2.007, 2.838, 0.0], [-2.007, 7.095, 2.007], [-6.02, 7.095, 2.007], [2.007, 7.095, 2.007], [-4.013, 5.676, 2.007], [-8.027, 5.676, 2.007], [0.0, 5.676, 2.007], [-4.013, 4.257, 4.013], [-4.013, 9.932, 4.013], [0.0, 4.257, 4.013], [-2.007, 8.514, 4.013], [-6.02, 8.514, 4.013], [-2.007, 2.838, 4.013], [-2.007, 7.095, 6.02], [-6.02, 7.095, 6.02], [2.007, 7.095, 6.02], [-4.013, 5.676, 6.02], [-8.027, 5.676, 6.02], [0.0, 5.676, 6.02], [-2.033, 2.859, 7.999], [-4.006, 9.921, 8.012], [2.008, 2.847, 8.008], [-4.023, 4.269, 8.036], [-0.019, 4.268, 8.05], [-2.003, 8.497, 8.062], [1.974, 7.068, 9.951], [-0.013, 0.046, 9.967], [-5.985, 7.081, 9.977], [-0.036, 5.639, 10.117], [-3.998, 5.603, 10.102], [-2.053, 7.127, 10.136], [-1.878, 2.741, 11.976], [-4.205, 10.142, 12.044], [-5.976, 8.33, 12.057], [0.056, 4.226, 12.173], [-2.171, 8.694, 12.16], [-3.928, 4.318, 12.254], [-0.144, 6.976, 13.345], [-1.302, 0.964, 13.919], [-5.96, 5.774, 13.876], [1.905, 3.872, 14.569], [-2.003, 4.164, 14.696], [-2.969, 7.81, 14.737], [0.237, 1.609, 15.708], [-4.382, 3.865, 17.092], [1.714, 6.951, 17.136], [0.339, 3.962, 17.442], [-1.964, 6.605, 17.417], [-3.735, 10.118, 17.167], [-5.555, 7.023, 17.556], [-5.757, 4.241, 20.067], [-0.206, 1.028, 19.859], [-3.522, 7.166, 20.238], [2.118, 3.86, 20.155], [0.019, 6.717, 20.564], [-2.073, 3.894, 19.786], [-4.382, 3.338, 22.882], [-3.804, 9.461, 23.281], [0.665, 4.493, 23.049], [-1.424, 1.854, 22.908], [-6.008, 6.821, 22.465], [-2.407, 5.924, 23.04]]}}], "notes_on_the_results": {"notes": ["the chemical potentials given are in the middle of the range that the two crystals allow; the search could add or remove atoms at those, as if from a reservoir, and the interface energy includes what that gained; had the two crystals been their only source, with pure elements left over, the same cells would give about −0.1 J/m², or less if those elements reacted in turn", "in 1 of its 2 cells the two crystals have mixed, so the interface isn't abrupt: the barrier there is that of the mixed layer found, and not of the contact's own crystal and face, and the interface energy includes the heat of that reaction, as far as this thin cell and short search let it go"]}, "run_times": ["structure search with the learned potential PET-MAD, 2 runs (106 to 115 atoms): 441 to 507 s each on 16 vCPUs (AMD EPYC).", "r²SCAN relaxation in our DFT code, 2 runs (106 to 115 atoms): 84 to 122 s each on 16 vCPUs (AMD EPYC).", "r²SCAN single point in our DFT code (106 atoms): 309 s on 16 vCPUs (AMD EPYC).", "r²SCAN single point in our DFT code (115 atoms): 203 s on 16 vCPUs (AMD EPYC)."]}